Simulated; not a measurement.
{"formula": "Ba13Sn8Si6As22", "space_group": "I-42m", "property": "point defect", "of": {"defect": "As on Si's site", "site": ["Si", "4d", 0, 0.5, 0.25]}, "method": {"name": "r²SCAN+rVV10 supercell at one k-point, searched from several starting structures in PBEsol, corrected for its size, and set against HSE06's band edges", "program": "VASP 6.6.1, with our DFT code for the band edges and the permittivity, and pydefect 0.10.1 for the correction"}, "caution": "Some of these results are doubtful; see the notes after them.", "structure": {"cell": {"a": 14.488, "c": 13.624}, "sites": [["Ba", "2a", 0, 0, 0], ["Ba", "8i", 0.1675, 0.1675, 0.326], ["Ba", "16j", 0.1255, 0.367, 0.5844], ["Sn", "16j", 0.0497, 0.2279, 0.8334], ["Si", "4d", 0, 0.5, 0.25], ["Si", "8i", 0.0846, 0.0846, 0.5994], ["As", "4e", 0, 0, 0.2844], ["As", "8g", 0.1868, 0, 0.5], ["As", "8i", 0.1695, 0.1695, 0.9738], ["As", "8i", 0.1791, 0.1791, 0.6981], ["As", "16j", 0.0922, 0.3982, 0.3444]], "relaxed_in": "r²SCAN+rVV10", "starting_structure": "a measured one from the Crystallography Open Database"}, "values": {"host_band_gap_eV": 1.18, "stable_charges": [1, 0, -1], "transition_levels": [{"charges": "+1/0", "above_valence_band_eV": 0.9, "below_conduction_band_eV": 0.28}, {"charges": "0/-1", "above_valence_band_eV": 1.01, "below_conduction_band_eV": 0.17}], "formation_energy_with_fermi_level_at_valence_band_top_eV": {"+1": 0.35, "0": 1.25, "-1": 2.25}, "formation_energy_with_fermi_level_in_mid_gap_eV": 0.94, "growth_for_these_energies": {"favours_the_defect": "most", "chemical_potentials_from_elements_at_0_K_eV": {"As": -0.12, "Si": -0.29}, "in_equilibrium_with": ["solid Ba₃Sn₂As₄ from the Materials Project", "solid BaSn₂As₂ (structure by analogy)", "solid Ba₂SiAs₄ from our own calculations"]}, "opposite_growth": {"chemical_potentials_from_elements_at_0_K_eV": {"As": -0.49, "Si": 0.0}, "in_equilibrium_with": ["elemental Si", "solid Ba₃Si₄As₆ (structure by analogy)", "solid Ba₃Sn₂As₄ from the Materials Project"], "adds_to_formation_energy_eV": 0.65}, "unpaired_electrons": {"+1": 0, "0": 1, "-1": 0}, "capture_of_a_carrier": {"charge_before": 0, "captures": "hole", "zero_phonon_line_eV": 0.9, "relaxation_energy_eV": 0.17, "mean_phonon_energy_meV": 19, "huang_rhys_factor": 9.1, "classical_barrier_to_nonradiative_capture_eV": 0.76, "emission_peak_if_radiative_eV": 0.72, "emission_width_at_300_K_eV": 0.23}}, "ground_state": {"method": "r²SCAN+rVV10", "program": "our DFT code", "energy_above_hull_meV_per_atom": 0, "magnetic_order": "none"}, "notes_on_the_results": {"notes": ["Charges from +1 to −1 were calculated, in a supercell of 49 atoms whose images lie 12.3 Å apart. There, at one mean-value k-point, away from Γ, VASP relaxed eleven defect structures with PBEsol, and then, with r²SCAN+rVV10, the best at each charge that the defect held. A relaxation stops, often at its first step in the second functional, once it is predicted to gain under 4 meV more in the first or 8 meV in the second, and that gain is counted. One that runs out of steps may have up to 50 meV left. The size correction (after Kumagai and Oba) uses a static permittivity taken as 20 to 23 by axis. In our DFT code's perturbation theory with r²SCAN a polar vibration is too near zero in frequency to fix the permittivity, and that vibration is taken as real and very soft. Of two sites it is on the one that is lowest at a charge of +1, by 0.03 eV in PBEsol. Its other charges were started only there, and on another site its levels may differ.", "Aligned by the mean electrostatic potential, HSE06's valence-band top lies 0.15 eV below r²SCAN+rVV10's, and its conduction-band bottom 0.12 eV above r²SCAN+rVV10's, whose gap is 0.90 eV with the supercell's settings. These values leave out spin–orbit coupling, which narrows the ground state's gap by 0.02 eV. Unless it is said below, a deep level stays put while those edges move, so its depth changes by that edge's shift.", "At a charge of +1, it has 4 As at 2.45 Å, where Si had 4 As at 2.37 Å. At a charge of 0, with one unpaired electron and 62% of the atoms' spin on five As, it has 4 As at 2.51 Å, where Si had 4 As at 2.37 Å. At a charge of −1, it has 4 As at 2.57 Å, where Si had 4 As at 2.37 Å.", "At a charge of 0 the defect can capture a hole from the valence-band top, which frees 0.90 eV. The atoms then move, by 2.4 amu^½ Å in mass-weighted distance, and give 0.17 eV to phonons, so the emission peaks at 0.72 eV. Of that relaxation, 0.05 eV is the correction for the cell's size, mostly for the ions' polarisation beyond it. The motion and its forces are only those within the cell. By the forces that set off that motion, the phonons' mean energy is 19 meV, and so the Huang–Rhys factor is 9.1. That makes the band 0.13 eV wide at half its height in the cold, and 0.23 eV at 300 K. The two states' parabolas cross 0.76 eV up, which is the classical barrier to capture without light. Any error in HSE06's gap passes into these energies. Stiff modes rule the phonons' mean energy, so the Huang–Rhys factor is a lower bound. In our tests in GaN, this method's emission peaks were 0.15 to 0.9 eV too low.", "The charge 0 is stable by only 0.06 eV, which is within this method's error, so it may not be stable at all. Only the nearest neighbours are listed, so longer bonds may be left out.", "The remaining notes are on the crystal's structure and ground state.", "At its size, the gap in r²SCAN+rVV10 is typically 20 to 40% too narrow, by our tests, and can be under half the real one."], "on_the_method": {"known_error": "This sort of defect wasn't checked systematically, but donors' levels deeper than 0.1 eV were 0.4 eV from measured ones on average, and anion vacancies' 0.6 eV; formation energies were 0.5 eV off for Schottky and Frenkel pairs, nearly all in halides, and a like calculation of neutral oxygen vacancies was 0.8 eV off."}}, "run_times": {"this_property": ["Our DFT code, r²SCAN single point (49 atoms, 2×2×2 k-mesh): 42 s on 4 vCPUs (AMD EPYC).", "Our DFT code, r²SCAN single point (49 atoms, 3×3×3 k-mesh): 23 s on 16 vCPUs (AMD EPYC).", "Our DFT code, r²SCAN single point with band energies, 4 runs (49 atoms): from 41 s (3×3×3 k-mesh, bands at 4 k-points) to 87 s (2×2×2 k-mesh, bands at 30 k-points) on 16 vCPUs, summing to 4.3 min.", "Our DFT code, HSE06 single point with band energies (49 atoms, 4 k-points, bands at 1 k-point): 15 min on 32 vCPUs (Intel Xeon).", "Our DFT code, r²SCAN DFPT Γ-point phonons, permittivity and Born charges with their ground state (49 atoms, 3×3×3 k-mesh, further k-points of its own for the field's response): 40 min on 16 vCPUs (Intel Xeon).", "Our DFT code, r²SCAN DFPT Γ-point phonons with their ground state (49 atoms, 4×4×4 k-mesh): 44 min on 16 vCPUs (Intel Xeon).", "pydefect, finite-size charge corrections, 14 runs: 2 to 3 s each on 4 vCPUs, summing to 31 s.", "Its runs, timed or not, include those on the perfect crystal, and any on an element, but not those behind its hull of competing phases."]}}